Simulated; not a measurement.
{"formula": "Li2TlNp3Se6", "space_group": "C2/m", "property": "relaxed structure and formation energy", "method": {"name": "r²SCAN+rVV10", "program": "dft", "known_error": "On compounds of Pa to Cm in our tests, with or without rVV10, it missed over 50 measured formation enthalpies by 0.07 to 0.08 eV per atom and 147 volumes by 2.2% on average."}, "notes": ["A learned potential took the relaxation's first steps, and DFT finished it. No distortion of lower symmetry was looked for, except any that an order of spins or orbitals brings, so the crystal may be unstable against one.", "The values with spin–orbit coupling rest on a further run, with no atom moved and the spins started along c. All the others leave it out. With Pa to Cm we haven't tested the coupling's effect on the formation energy against measurement, and it can differ much between functionals and between programs.", "The hull is built from a list of measured and predicted phases of these elements, in the same method. Most of those were relaxed by a learned potential and then loosely by DFT, which in a few left the potential's cell as it was.", "In our tests the cohesive energies of Th to Cm missed by up to 1 eV per atom.", "Without spin–orbit coupling, which lowers free atoms of Tl, Pb, Bi and Po, the cohesive energy is too high.", "A label such as Np1 counts that element's sites, in the structure's order.", "The formation energy is relative to bcc Li, hcp Tl, α-Np and trigonal Se.", "Our list of phases has no other structure of this formula, so none was compared.", "A partly filled 5f shell has several states in r²SCAN, and a calculation can end in one that is up to 0.1 eV per atom above the lowest, with another gap and another ranking of the magnetic orders.", "The moments on neptunium are the spins alone, without the orbital moment, which opposes the spin and is usually as large or larger. The real moments on neptunium, and their order, may be quite different, or they may vanish.", "Neptunium has no stable isotope, so this crystal is radioactive.", "Its band edges weren't searched for again with spin–orbit coupling, so its gap with that may be too wide. Its two gaps alone don't show whether spin–orbit coupling has inverted the bands.", "With spin–orbit coupling a gap in r²SCAN+rVV10 is usually too narrow, unless the bands are inverted, so it needn't be nearer the real one than the gap without.", "r²SCAN+rVV10 can choose the wrong magnetic order, or give one to a crystal that really has none."], "values": {"formation_energy_eV_per_atom": -1.54, "energy_above_hull_meV_per_atom": null, "cohesive_energy_eV_per_atom": 4.59, "band_gap_eV": 0.77, "gap_is_direct": false, "least_direct_gap_eV": 0.81, "density_g_per_cm3": 7.19, "volume_Å3_per_atom": 27.02, "magnetic_order": "antiferromagnetic", "kind_of_order_is_decided_in_this_method": null, "net_moment_μB_per_formula_unit": 0.0, "formation_energy_with_spin_orbit_eV_per_atom": -1.48, "band_gap_with_spin_orbit_eV": 0.51, "dimensions_of_bonding": 3, "is_polar": false, "nearest_neighbours_Å": {"Li–Se": 2.78, "Np–Se": 2.87, "Tl–Se": 3.12}, "neighbours": {"Li": "5 Se (1 at 2.78, 2 at 2.92 and 2 at 3.09 Å) [1 more Se at 3.40 Å]", "Tl": "6 Se (4 at 3.12 and 2 at 3.15 Å) [TlSe₆ octahedron, angles 85 to 95°]", "Np1": "6 Se (4 at 2.87 and 2 at 3.01 Å) [NpSe₆ octahedron, angles 85 to 95°]", "Np2": "6 Se (1 at 2.89, 1 at 2.93 and 4 at 2.98 Å) [NpSe₆ octahedron, angles 87 to 94°]", "Se1": "3 Li (1 at 2.78 and 2 at 2.92 Å) and 3 Np (2 at 2.98 and 1 at 3.01 Å)", "Se2": "3 Np (1 at 2.89 and 2 at 2.98 Å), 2 Li at 3.09 Å and 1 Tl at 3.15 Å", "Se3": "3 Np (2 at 2.87 and 1 at 2.93 Å) and 2 Tl at 3.12 Å"}, "shortest_distances_of_other_pairs_Å": {"Li–Li": 3.79}, "lowest_mixture_of_other_formulas": null, "energy_above_that_mixture_meV_per_atom": null}, "structure": {"cell": {"a": 18.665, "b": 4.225, "c": 8.453, "beta": 103.38}, "sites": [["Li", "4i", 0.3192, 0, 0.6478], ["Tl", "2a", 0, 0, 0], ["Np", "2c", 0, 0, 0.5], ["Np", "4i", 0.3326, 0, 0.1695], ["Se", "4i", 0.166, 0, 0.5805], ["Se", "4i", 0.1734, 0, 0.0815], ["Se", "4i", 0.4936, 0, 0.2679]], "relaxed_in": "r²SCAN+rVV10", "before_relaxation": {"source": "a calculated one from the Alexandria database", "space_group": "C2/m", "cell": {"a": 18.899, "b": 4.161, "c": 8.459, "beta": 105.34}, "sites": [["Li", "4i", 0.3144, 0, 0.647], ["Tl", "2a", 0, 0, 0], ["Np", "2c", 0, 0, 0.5], ["Np", "4i", 0.3309, 0, 0.1742], ["Se", "4i", 0.1639, 0, 0.5744], ["Se", "4i", 0.1746, 0, 0.0737], ["Se", "4i", 0.4885, 0, 0.2694]]}}, "notes_on_the_results": {"notes": ["Through its 5 Se, Li shares edges with 4 Li and 4 Np, and corners with 2 Tl and 7 Np. Through its 6 Se, Tl shares edges with 2 Tl and 6 Np, and corners with 4 Li and 6 Np. Through its 6 Se, Np1 shares edges with 2 Tl and 6 Np, and corners with 6 Li and 4 Tl. Through its 6 Se, Np2 shares edges with 4 Li, 2 Tl and 6 Np, and corners with 4 Li and 1 Tl.", "Its gap is called direct or indirect in the zone of the magnetic cell, which is twice as large as the crystal's primitive cell and folds its bands. r²SCAN puts the filled 5f levels of neptunium too high and the empty ones too low, so the real gap may be much wider than r²SCAN's.", "A run with spin–orbit coupling can settle in several states, so it was started both afresh and from the saved density of a run without the coupling. The start from the density gives the values with the coupling, since it ended 56 meV per Np atom below the fresh start, which had a gap of 0.24 eV. These starts can't rule out a still lower state. Each run that read the density was on the DFT code, and its time includes a repeat of the run that saved it."]}, "run_times": {"relaxation_and_ground_state": ["The learned potential PET-OMat, first guess at the structure, which DFT may not use (12 atoms): 10 s on 4 vCPUs (AMD EPYC).", "r²SCAN+rVV10 single point, 4 runs (12 atoms, 36 k-points, spin-polarised): from 51 s (light settings) to 5.3 min on 4 vCPUs (AMD EPYC), summing to 8.3 min.", "r²SCAN+rVV10 single point, 15 runs (spin-polarised): from 25 s (12 atoms, 48 k-points, light settings) to 12 min (12 atoms, 160 k-points) on 16 vCPUs, summing to 35 min.", "r²SCAN+rVV10 relaxation, with its SCF unconverged, 4 runs (spin-polarised): from 1.9 min (12 atoms, 135 k-points) to 3.4 min (12 atoms, 288 k-points) on 16 vCPUs (AMD EPYC), summing to 10 min.", "r²SCAN+rVV10 relaxation, 4 runs (spin-polarised): from 7.5 min (24 atoms, 81 k-points, 2 steps) to 14 min (12 atoms, 135 k-points, 11 steps) on 32 vCPUs (AMD EPYC), summing to 42 min.", "r²SCAN+rVV10 relaxation (12 atoms, 135 k-points, spin-polarised, 8 steps): 6.3 min on 16 vCPUs (Intel Xeon).", "r²SCAN+rVV10 single point with band energies, 3 runs (24 atoms, spin-polarised): from 14 min (24 k-points, bands at 9 k-points) to 29 min (81 k-points, bands at 38 k-points) on 16 vCPUs (Intel Xeon), summing to 63 min.", "r²SCAN+rVV10+SOC single point with band energies, with its SCF unconverged, 2 runs (24 atoms, 24 k-points, bands at 9 k-points): 23 to 87 min each on 16 vCPUs.", "r²SCAN+rVV10+SOC single point with band energies, 2 runs (24 atoms, 24 k-points, bands at 9 k-points): 42 to 44 min each on 32 vCPUs (Intel Xeon).", "Together these used 129 vCPU-hours."]}}